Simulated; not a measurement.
{"formula": "KBi2CuS4", "space_group": "Cmc2_1", "property": "band gap", "method": {"name": "HSE06, without phonons or spin–orbit coupling, but for the values that name the coupling", "program": "dft", "known_error": "In our tests on 56 compounds of Tl, Pb or Bi, HSE06 without spin–orbit coupling missed the measured gap by 0.5 eV on average, and was usually too wide."}, "notes": ["The change that spin–orbit coupling makes to the gap is from HSE06 made self-consistent with it.", "The gap with the coupling is the one to compare with measurement.", "In our tests on 16 gaps under 4 eV, HSE06 with the coupling was 0.2 eV narrower than measured on average, and it can be 1 eV narrower in an ionic crystal.", "Coordinates of k are in the reciprocal axes of the conventional cell.", "The remaining notes are on the crystal's structure and ground state.", "The ground state's two gaps alone don't show whether spin–orbit coupling has inverted the bands."], "structure": {"cell": {"a": 4.022, "b": 13.821, "c": 14.33}, "sites": [["K", "4a", 0, 0.1112, 0], ["Bi", "4a", 0, 0.3493, 0.2098], ["Bi", "4a", 0, 0.3817, 0.827], ["Cu", "4a", 0, 0.1486, 0.5262], ["S", "4a", 0, 0.0158, 0.78], ["S", "4a", 0, 0.2546, 0.373], ["S", "4a", 0, 0.2671, 0.6431], ["S", "4a", 0, 0.4289, 0.0065]], "relaxed_in": "r²SCAN", "starting_structure": "a measured one from the Crystallography Open Database"}, "values": {"band_gap_eV": 1.5, "gap_type": "direct", "valence_top_at": "zone-boundary point k = (0, 1, 0)", "conduction_bottom_at": "zone-boundary point k = (0, 1, 0)", "least_direct_gap_eV": 1.5, "band_gap_with_spin_orbit_eV": 0.77, "least_direct_gap_with_spin_orbit_eV": 0.77}, "ground_state": {"method": "r²SCAN", "program": "dft", "energy_above_hull_meV_per_atom": 1, "band_gap_eV": 0.88, "band_gap_with_spin_orbit_eV": 0.3, "magnetic_order": "none"}, "run_times": {"this_property": ["HSE06 single point with band energies (16 atoms, 40 k-points, bands at 2 k-points): 36 s on 32 vCPUs (AMD EPYC).", "HSE06 single point with band energies, 2 runs (16 atoms, bands at 2 k-points): 35 s (12 k-points) and 59 s (24 k-points) on 16 vCPUs (AMD EPYC).", "HSE06+SOC single point with band energies (16 atoms, 24 k-points, bands at 1 k-point): 6.6 min on 16 vCPUs (AMD EPYC).", "Together these used 2.5 vCPU-hours."]}}